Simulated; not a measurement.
{"material": "amorphous SiO₂/largely crystalline HfO₂ with an oxide layer of 50% Ag and 50% Sn", "family": "dipole layers between amorphous silica and largely crystalline hafnia", "design": {"dopant": "Ag", "codopant": "Sn", "share": 50}, "added_cations_1e14_per_cm2": {"Ag": 3.63, "Sn": 3.63}, "method": "Learned potentials made this structure. NEP89 quenched the two films, and PET-MAD relaxed them, and then, with every mass set to 25 u, melted the middle of the stack at 5000 K, held it at 3200 K for 4.5 ps, cooled it to 1400 K in 9 ps and then to 100 K, and relaxed it. r²SCAN at 500 eV (PAW, Γ point, dipole correction) then relaxed it for up to 12 steps, towards 0.12 eV/Å. Atoms tagged 0 stayed where the potentials put them, and those tagged 2 moved as one body. The undoped stacks' and crystalline oxides' values were calculated beforehand in the DFT code, with the same PAW files. A threshold shift is the vacuum step of a blank, which is the same stack with a layer of HfO₂, less this stack's.", "check_against_measurements": "This method missed its check: for six elements, differences between mean shifts were 0.32 V off, where 0.25 was allowed and predicting no change gives 0.44. That supports a large change's direction, and not its size. The other quantities are unchecked. No measured shift was compared for Ag. No measured shift was compared for Sn.", "limits": "There is no silicon channel, gate metal or fixed charge, and the layer was put at the interface by hand. The potentials have no explicit long-range electrostatics. PET-MAD's energies favour large dipoles more than r²SCAN's do, so it probably exaggerates differences between layers. The slab's free faces can set its gap. The melt's height is fixed by an assumed volume for each oxide, which the added thickness mostly repeats.", "note": "This is one small glass. Its step scatters from glass to glass by 0.6 to 1.2 V, depending on the layer, so only the mean of many is a prediction. A state's shares are as the DFT code divides it among the atoms, and another division would give other shares.", "zero_of_the_shifts": "The blank only adds HfO₂ to HfO₂, which should shift nothing, yet its vacuum step lies 0.26 ± 0.05 V from that of the stack with no layer, for an unknown cause. So the zero of these shifts is unsure by about that much, and those from the blank were mostly more negative than the measured ones.", "threshold_shift_of_all_cells_V": {"mean": -0.548, "standard_error": 0.089, "cells": 108, "mean_from_the_stack_with_no_layer": -0.274}, "r2SCAN": {"vacuum_step_hafnia_less_silica_eV": -0.558, "slab_gap_eV": 1.738, "highest_filled_state_shares": {"O": 0.53, "Si": 0.03, "Hf": 0.0, "Ag": 0.43, "Sn": 0.0}, "lowest_empty_state_shares": {"O": 0.56, "Si": 0.02, "Hf": 0.05, "Ag": 0.07, "Sn": 0.3}, "threshold_shift_V": -1.068, "largest_force_left_eV_per_angstrom": 1.18, "dopants": {"Ag": {"effective_coordination_number": 3.74, "oxygen_bond_angstrom": 2.428, "share_of_its_oxygens_on_Si": 0.53, "share_of_its_oxygens_on_Hf": 0.6}, "Sn": {"effective_coordination_number": 4.74, "oxygen_bond_angstrom": 2.018, "share_of_its_oxygens_on_Si": 0.39, "share_of_its_oxygens_on_Hf": 0.56}}, "Si_O_Si_bridges": 43, "oxygens_on_one_Si": 10, "O_O_bonds": 0}, "structure_from_the_learned_potentials": {"cell_angstrom": [10.5, 10.5, 29.0], "elements": "O O O Si O Si Si Si O O O O O O Si O Si Si O O O O O O Si O Si O O Si Si Si O Si O O O Si Si O O O O O O O O Si O O O Si O Si O O O O O O Si O Si O Si O Si O Si O Si O O O O O O O Hf O O O O O O Hf Hf Hf O Hf O Hf O O Hf O O O O O O O O O O Hf O O Hf O O O O Hf O Hf Hf O O O O Hf O Hf O O Hf O O O Hf Hf O O Hf Hf Hf Hf O Hf Hf O O Hf O Ag Sn O O Sn Sn O Sn O O O Ag Ag O O O Ag", "tags": "101000111111111001111000110001010101111100111011101011100000001001110000112112112122122211111222121211211222112211112222212112211111212222212221111111111111111111", "positions_angstrom": [[6.17, 7.594, 11.362], [4.009, 0.845, 5.818], [1.583, 1.44, 12.479], [4.506, 9.771, 5.933], [3.148, 3.468, 6.285], [2.521, 4.906, 6.882], [3.056, 5.081, 9.834], [9.226, 2.975, 9.326], [5.382, 9.758, 12.482], [9.65, 5.251, 11.409], [9.809, 2.25, 13.695], [0.019, 9.4, 12.114], [1.547, 5.346, 10.298], [10.182, 7.319, 15.064], [5.547, 0.549, 13.45], [4.399, 2.02, 8.178], [7.486, 9.611, 6.124], [4.283, 2.314, 9.808], [4.105, 1.311, 13.134], [3.552, 1.071, 10.543], [8.724, 7.619, 12.883], [7.993, 0.663, 5.983], [10.472, 0.589, 6.368], [8.596, 8.468, 5.71], [6.322, 9.214, 11.32], [6.508, 5.178, 10.307], [9.773, 7.464, 6.266], [3.448, 8.718, 5.222], [9.188, 4.302, 8.395], [2.984, 0.8, 12.036], [3.411, 1.947, 6.88], [8.682, 7.753, 14.534], [0.634, 7.739, 5.376], [0.894, 2.568, 13.435], [2.069, 1.305, 7.539], [2.66, 9.704, 11.99], [1.623, 7.53, 12.795], [9.078, 8.717, 11.735], [0.443, 4.41, 11.088], [8.086, 2.987, 10.431], [2.666, 6.396, 6.174], [0.243, 10.16, 8.763], [9.252, 8.255, 10.181], [3.304, 3.538, 10.188], [1.108, 3.926, 12.538], [9.349, 5.873, 6.193], [5.865, 9.798, 9.879], [1.457, 8.689, 11.664], [1.32, 8.232, 10.11], [8.902, 1.745, 8.261], [5.64, 2.698, 10.59], [9.834, 4.478, 6.907], [4.088, 6.105, 10.554], [6.821, 3.744, 11.06], [0.143, 3.064, 10.132], [1.863, 9.152, 7.062], [10.144, 7.732, 7.843], [6.03, 9.548, 5.351], [9.42, 3.087, 6.102], [0.948, 4.583, 7.056], [9.185, 1.55, 6.661], [3.348, 5.159, 8.239], [5.636, 6.536, 10.254], [7.209, 9.273, 7.687], [2.166, 7.961, 5.948], [7.822, 9.712, 11.655], [10.49, 8.579, 9.187], [7.553, 6.846, 15.218], [1.078, 0.036, 7.423], [4.611, 9.432, 7.531], [5.838, 8.989, 8.485], [5.655, 7.423, 8.874], [5.927, 4.354, 20.104], [3.569, 3.848, 16.808], [1.593, 4.359, 23.726], [0.356, 5.698, 17.738], [4.22, 9.645, 18.729], [4.032, 0.85, 23.776], [2.87, 9.476, 17.278], [7.948, 5.513, 17.96], [1.628, 2.612, 21.769], [0.542, 2.874, 17.48], [1.592, 0.859, 23.722], [6.845, 7.853, 23.727], [0.134, 0.8, 20.157], [5.47, 4.353, 22.253], [0.222, 4.355, 22.25], [8.138, 6.102, 23.35], [8.913, 3.057, 18.962], [0.711, 2.602, 19.471], [7.961, 0.448, 19.74], [4.311, 4.134, 18.657], [5.638, 10.456, 14.936], [4.035, 4.352, 23.777], [5.47, 0.851, 22.254], [9.283, 0.855, 23.778], [2.105, 7.849, 18.101], [1.63, 9.603, 21.768], [5.014, 5.922, 15.157], [9.286, 4.354, 23.776], [8.654, 4.338, 15.545], [7.893, 8.193, 19.371], [9.601, 2.606, 21.96], [6.278, 3.263, 15.438], [8.147, 1.514, 15.89], [8.136, 9.602, 23.352], [9.606, 9.607, 21.963], [4.353, 2.602, 21.963], [9.495, 9.525, 19.545], [6.544, 10.251, 17.575], [6.88, 6.104, 21.767], [9.604, 6.104, 21.957], [0.168, 7.919, 20.129], [7.181, 2.321, 19.672], [5.538, 7.747, 20.099], [5.954, 1.252, 16.501], [8.135, 2.604, 23.353], [4.355, 9.601, 21.96], [6.881, 9.598, 21.769], [6.845, 4.356, 23.723], [1.594, 7.852, 23.72], [6.279, 9.604, 19.43], [1.631, 6.1, 21.764], [6.596, 5.282, 16.131], [3.082, 5.451, 19.338], [4.355, 6.101, 21.96], [0.219, 0.857, 22.253], [5.485, 0.922, 20.178], [2.81, 2.629, 19.045], [5.949, 2.616, 18.118], [2.396, 2.277, 16.68], [1.327, 6.372, 19.317], [9.286, 7.852, 23.773], [2.983, 8.464, 15.468], [0.222, 7.853, 22.248], [5.473, 7.851, 22.253], [2.886, 6.101, 23.349], [2.885, 2.603, 23.352], [4.035, 7.851, 23.777], [6.774, 6.281, 19.499], [2.886, 9.6, 23.351], [6.878, 2.602, 21.77], [6.842, 0.852, 23.723], [9.504, 4.356, 17.41], [0.439, 4.438, 20.129], [3.276, 6.29, 16.678], [1.266, 8.374, 14.55], [8.44, 9.321, 14.799], [7.006, 3.998, 12.664], [3.186, 0.576, 19.869], [9.446, 0.042, 15.93], [1.705, 2.64, 14.84], [7.905, 2.792, 14.185], [6.84, 1.433, 13.175], [3.922, 0.967, 16.557], [9.736, 9.773, 17.673], [4.609, 4.074, 13.838], [5.328, 8.142, 14.895], [1.844, 0.494, 17.995], [5.515, 5.731, 17.899], [0.825, 10.174, 15.327], [9.445, 5.227, 13.529]]}, "structure_after_r2SCAN": {"cell_angstrom": [10.5, 10.5, 29.0], "elements": "O O O Si O Si Si Si O O O O O O Si O Si Si O O O O O O Si O Si O O Si Si Si O Si O O O Si Si O O O O O O O O Si O O O Si O Si O O O O O O Si O Si O Si O Si O Si O Si O O O O O O O Hf O O O O O O Hf Hf Hf O Hf O Hf O O Hf O O O O O O O O O O Hf O O Hf O O O O Hf O Hf Hf O O O O Hf O Hf O O Hf O O O Hf Hf O O Hf Hf Hf Hf O Hf Hf O O Hf O Ag Sn O O Sn Sn O Sn O O O Ag Ag O O O Ag", "tags": "101000111111111001111000110001010101111100111011101011100000001001110000112112112122122211111222121211211222112211112222212112211111212222212221111111111111111111", "positions_angstrom": [[6.138, 7.567, 11.357], [4.009, 0.845, 5.818], [1.3, 1.284, 12.273], [4.506, 9.771, 5.933], [3.148, 3.468, 6.285], [2.521, 4.906, 6.882], [3.029, 5.092, 9.828], [9.183, 2.974, 9.314], [5.281, 9.688, 12.488], [9.611, 5.307, 11.349], [9.586, 2.117, 13.619], [0.001, 9.133, 12.255], [1.511, 5.315, 10.268], [9.942, 7.282, 14.986], [5.274, 0.559, 13.367], [4.399, 2.02, 8.178], [7.486, 9.611, 6.124], [4.213, 2.285, 9.782], [3.875, 1.321, 12.903], [3.333, 1.052, 10.372], [8.519, 7.53, 12.83], [7.993, 0.663, 5.983], [10.472, 0.589, 6.368], [8.596, 8.468, 5.71], [6.277, 9.19, 11.334], [6.34, 5.109, 10.25], [9.773, 7.464, 6.266], [3.448, 8.718, 5.222], [9.188, 4.302, 8.395], [2.755, 0.749, 11.844], [3.411, 1.947, 6.88], [8.437, 7.719, 14.469], [0.634, 7.739, 5.376], [0.643, 2.433, 13.227], [2.069, 1.305, 7.539], [2.574, 9.631, 11.891], [1.704, 7.367, 12.726], [8.986, 8.629, 11.738], [0.367, 4.424, 11.041], [8.021, 3.003, 10.396], [2.666, 6.396, 6.174], [0.243, 10.16, 8.763], [9.224, 8.305, 10.173], [3.355, 3.576, 10.239], [0.995, 3.83, 12.468], [9.349, 5.873, 6.193], [5.843, 9.789, 9.893], [1.472, 8.504, 11.599], [1.276, 8.151, 10.049], [8.902, 1.745, 8.261], [5.599, 2.535, 10.561], [9.834, 4.478, 6.907], [3.999, 6.188, 10.539], [6.698, 3.681, 10.992], [0.087, 3.048, 10.127], [1.863, 9.152, 7.062], [10.144, 7.732, 7.843], [6.03, 9.548, 5.351], [9.42, 3.087, 6.102], [0.948, 4.583, 7.056], [9.185, 1.55, 6.661], [3.348, 5.159, 8.239], [5.568, 6.53, 10.239], [7.209, 9.273, 7.687], [2.166, 7.961, 5.948], [7.778, 9.691, 11.69], [10.458, 8.59, 9.163], [7.291, 6.881, 15.186], [1.078, 0.036, 7.423], [4.611, 9.432, 7.531], [5.838, 8.989, 8.485], [5.655, 7.423, 8.874], [5.456, 4.427, 19.924], [3.089, 4.011, 16.634], [1.056, 4.381, 23.542], [-0.032, 5.736, 17.564], [3.752, 9.565, 18.458], [3.495, 0.872, 23.592], [2.19, 9.334, 17.083], [7.568, 5.46, 17.921], [1.091, 2.634, 21.585], [0.215, 2.949, 17.324], [1.055, 0.881, 23.538], [6.308, 7.875, 23.542], [-0.363, 0.818, 19.979], [4.933, 4.375, 22.068], [-0.316, 4.378, 22.066], [7.601, 6.124, 23.166], [8.573, 2.982, 18.792], [0.272, 2.582, 19.34], [7.457, 0.481, 19.652], [3.945, 4.367, 18.453], [5.093, 10.588, 14.889], [3.498, 4.374, 23.592], [4.932, 0.873, 22.069], [8.745, 0.877, 23.594], [1.5, 7.898, 18.014], [1.093, 9.626, 21.584], [4.785, 5.791, 14.796], [8.748, 4.376, 23.592], [8.341, 4.333, 15.42], [7.444, 8.223, 19.191], [9.064, 2.629, 21.776], [5.993, 3.234, 15.325], [7.886, 1.518, 15.784], [7.599, 9.624, 23.168], [9.069, 9.629, 21.778], [3.816, 2.624, 21.779], [9.054, 9.57, 19.42], [6.183, 10.292, 17.459], [6.343, 6.126, 21.583], [9.067, 6.126, 21.773], [-0.37, 7.912, 19.956], [6.835, 2.382, 19.531], [5.067, 7.746, 19.899], [5.71, 1.334, 16.374], [7.598, 2.626, 23.169], [3.817, 9.623, 21.776], [6.344, 9.62, 21.585], [6.307, 4.378, 23.539], [1.057, 7.874, 23.536], [5.859, 9.561, 19.262], [1.094, 6.122, 21.58], [6.257, 5.291, 15.914], [2.644, 5.562, 19.146], [3.818, 6.124, 21.776], [-0.318, 0.879, 22.069], [4.953, 0.93, 19.969], [2.473, 2.769, 19.022], [5.562, 2.663, 18.015], [1.987, 2.42, 16.471], [0.829, 6.356, 19.232], [8.749, 7.874, 23.588], [2.614, 8.336, 15.367], [-0.316, 7.875, 22.064], [4.936, 7.873, 22.069], [2.348, 6.123, 23.164], [2.347, 2.625, 23.167], [3.497, 7.873, 23.592], [6.38, 6.33, 19.365], [2.349, 9.622, 23.166], [6.341, 2.624, 21.586], [6.304, 0.874, 23.539], [9.132, 4.39, 17.295], [-0.052, 4.45, 19.929], [2.766, 6.178, 16.16], [0.945, 8.319, 14.297], [8.246, 9.312, 14.664], [6.833, 3.947, 12.591], [3.247, 0.943, 18.843], [9.199, 0.069, 15.791], [1.501, 2.451, 14.61], [7.668, 2.787, 14.079], [6.626, 1.36, 13.16], [3.649, 1.245, 16.774], [9.396, 9.858, 17.56], [4.163, 3.93, 13.62], [4.929, 8.06, 14.438], [1.454, 0.648, 17.904], [5.147, 5.82, 17.654], [0.614, 10.04, 15.358], [9.211, 5.144, 13.448]]}, "run_times": ["melt and quench of 2 cells with the learned potential PET-MAD, 64 runs (162 atoms): 2,588 to 4,811 s each on 4 vCPUs (AMD EPYC, Intel Xeon).", "r²SCAN relaxation, 127 runs (162 atoms): 123 to 1,212 s each on 16 vCPUs (AMD EPYC, Intel Xeon).", "HSE06 single point, 3 runs (162 atoms): 427 to 565 s each on 16 vCPUs (AMD EPYC)."]}